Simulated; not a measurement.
{"formula": "Cs2HfF6", "space_group": "P-3m1", "property": "the optical frequencies, with the atoms that move in each", "method": {"name": "lattice dynamics at Γ, starting from the crystal as relaxed in revPBE+D3", "program": "our DFT code", "run_in": "revPBE+D3", "as_run": ["Our DFT code calculated the vibrations at Γ by perturbation theory in revPBE+D3, for the relaxed crystal."], "in_general": "The harmonic frequencies at the zone centre of the primitive cell are calculated in the ground state's own method and magnetic order, for a metal or an insulator. They leave out the longitudinal shift, anharmonicity and the rest of the zone, so they can't show that a crystal is stable. Against 15 or more crystals' measurements, r²SCAN's and HSE06's highest frequency was typically 2 or 3% off, more if soft. Our DFT code gives the force constants, or VASP the forces on displaced atoms, from which our own scripts take them. The scripts impose the crystal's symmetry and the acoustic sum rule, and find the modes."}, "notes": ["Our DFT code calculated the vibrations at Γ by perturbation theory in revPBE+D3, for the relaxed crystal."], "values": {"lowest_optical_vibration_at_Γ_in_cm⁻¹": 46, "highest_vibration_at_Γ_without_the_longitudinal_shift_in_cm⁻¹": 552}, "structure": {"cell": {"a": 6.542, "c": 5.18}, "sites": [["Cs", "2d", "1/3", "2/3", 0.3068], ["Hf", "1a", 0, 0, 0], ["F", "6i", 0.1491, 0.8509, 0.7828]], "relaxed_in": "revPBE+D3", "starting_structure": "a measured one from the Crystallography Open Database"}, "notes_on_the_results": {"notes": ["Optical vibrations at Γ in cm⁻¹, each with the element that has the largest share of its kinetic energy: 46 (100% Cs), 48 (52% Cs), 52 (100% F), 59 (×2, 52% Cs), 63 (×2, 52% Cs), 64 (×2, 52% F), 131 (×2, 100% F), 145 (100% F), 166 (74% F), 196 (×2, 72% F), 229 (×2, 100% F), 240 (100% F), 437 (86% F), 441 (×2, 84% F), 447 (×2, 100% F), 552 (100% F). In a polar crystal these are the transverse frequencies.", "Each element's frequency in cm⁻¹, if one of its atoms moved in every primitive cell, all in step, with the other atoms held, as a root mean square over sites and directions: Cs 51, Hf 201 and F 289. The root mean square of all the frequencies at Γ, with the three acoustic ones as zero, is 246 cm⁻¹."]}, "run_times": {"this_calculation": ["Our DFT code, revPBE+D3 DFPT Γ-point phonons with their ground state (9 atoms, 60 k-points): 35 s on 4 vCPUs (AMD EPYC)."]}}